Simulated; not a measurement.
{"series": "Capture at the levels of O_i in wurtzite AlN", "what_changes": "the charge", "about": "These values are gathered from the members' own records, and the series may have further members that aren't given here. A pair of members is compared in the methods that have both. The methods disagree on it if two put it in opposite orders, each by more than any stated margin, and it's otherwise too close to tell if one is within that margin. Signs are counted likewise. A percentage is null where the mean size is within the margin. Agreement between methods doesn't show that they're right.", "quantities": [{"quantity": "the level above the valence band, in eV", "methods_and_checks": ["DFT, in supercells of 120 to 224 sites, with the screened hybrid HSE06, r²SCAN with 1/ε∞ of exact exchange (DD-r²SCAN), the middle-range hybrid HISS and plain r²SCAN. Each has its own band edges and its own curves, along the line between the two charges' minima. A small v is a vacancy. HSE06's levels passed their lab check, missing 55 measured ones, mostly in Si, Ge and GaN, by 0.13 eV on average (10% of the gap), while HISS's and r²SCAN's failed it. HSE06's differences within a host missed by 0.14 eV, nearly their own mean size, its only three in oxides were about 0.4 eV too shallow, and no gate oxide or silicon nitride was checked."], "members": [{"member": "(+1/0)", "note": "Its own record has further notes. The search for starts, in HSE06 or r²SCAN, met a state well under its own lowest O_i(+1), at this charge or another, in which the host had rearranged further or another defect had formed. That state wasn't taken as a start.", "HSE06": 1.08, "DD-r²SCAN": 1.61, "HISS": 1.54, "r²SCAN": 0.54}, {"member": "(0/-1)", "note": "-1 is never the stable charge. Its own record has further notes.", "HSE06": 3.95, "DD-r²SCAN": 4.35, "HISS": 4.53, "r²SCAN": 3.16}], "agreement": {"margin": 0.03, "all methods": {"on_each_member's_sign": {"agree": 2, "disagree": 0}, "on_each_pair's_order": {"disagree": 0}}, "DD-r²SCAN against HSE06": {"on_each_member's_sign": {"agree": 2, "disagree": 0}, "on_each_pair's_order": {"disagree": 0}, "mean_difference": 0.465, "mean_absolute_difference_as_percent_of_the_mean_size": 18.5, "mean_absolute_difference_in_changes_between_members_as_percent_of_their_mean_size": 4.5}, "HISS against HSE06": {"on_each_member's_sign": {"agree": 2, "disagree": 0}, "on_each_pair's_order": {"disagree": 0}, "mean_difference": 0.52, "mean_absolute_difference_as_percent_of_the_mean_size": 20.7, "mean_absolute_difference_in_changes_between_members_as_percent_of_their_mean_size": 4.2}, "r²SCAN against HSE06": {"on_each_member's_sign": {"agree": 2, "disagree": 0}, "on_each_pair's_order": {"disagree": 0}, "mean_difference": -0.665, "mean_absolute_difference_as_percent_of_the_mean_size": 26.4, "mean_absolute_difference_in_changes_between_members_as_percent_of_their_mean_size": 8.7}}}, {"quantity": "the mean of the two charges' relaxation energies, in eV", "methods_and_checks": ["DFT, in supercells of 120 to 224 sites, with the screened hybrid HSE06, r²SCAN with 1/ε∞ of exact exchange (DD-r²SCAN), the middle-range hybrid HISS and plain r²SCAN. Each has its own band edges and its own curves, along the line between the two charges' minima. A small v is a vacancy. These missed their lab check: 20 in HSE06, mostly in GaN, were too large by 0.17 eV on average (53% of their mean), as an offset and not a factor, though changes within a host were good to 28%."], "members": [{"member": "(+1/0)", "note": "Its own record has further notes. HSE06's and r²SCAN's rest on an extended curve.", "HSE06": 1.39, "DD-r²SCAN": 1.47, "HISS": 1.53, "r²SCAN": 1.22}, {"member": "(0/-1)", "note": "-1 is never the stable charge. Its own record has further notes. HSE06's, DD-r²SCAN's, HISS's and r²SCAN's rest on an extended curve.", "HSE06": 3.66, "DD-r²SCAN": 3.84, "HISS": 4.12, "r²SCAN": 3.31}], "agreement": {"margin": 0.03, "all methods": {"on_each_member's_sign": {"agree": 2, "disagree": 0}, "on_each_pair's_order": {"disagree": 0}}, "DD-r²SCAN against HSE06": {"on_each_member's_sign": {"agree": 2, "disagree": 0}, "on_each_pair's_order": {"disagree": 0}, "mean_absolute_difference_as_percent_of_the_mean_size": 5.1, "mean_absolute_difference_in_changes_between_members_as_percent_of_their_mean_size": 4.4}, "HISS against HSE06": {"on_each_member's_sign": {"agree": 2, "disagree": 0}, "on_each_pair's_order": {"disagree": 0}, "mean_difference": 0.3, "mean_absolute_difference_as_percent_of_the_mean_size": 11.9, "mean_absolute_difference_in_changes_between_members_as_percent_of_their_mean_size": 14.1}, "r²SCAN against HSE06": {"on_each_member's_sign": {"agree": 2, "disagree": 0}, "on_each_pair's_order": {"disagree": 0}, "mean_difference": -0.26, "mean_absolute_difference_as_percent_of_the_mean_size": 10.3, "mean_absolute_difference_in_changes_between_members_as_percent_of_their_mean_size": 7.9}}}, {"quantity": "the classical barrier to capturing a hole, in eV, where the level is in the gap and the curves give one under 2.5", "methods_and_checks": ["DFT, in supercells of 120 to 224 sites, with the screened hybrid HSE06, r²SCAN with 1/ε∞ of exact exchange (DD-r²SCAN), the middle-range hybrid HISS and plain r²SCAN. Each has its own band edges and its own curves, along the line between the two charges' minima. A small v is a vacancy. These missed their lab check: half of 16 in HSE06 were 0.12 to 2.3 eV where the measured activation energy is under 0.09, so a high one doesn't show that the real capture is slow."], "members": [{"member": "(+1/0)", "note": "Its own record has further notes. HSE06's rests on an extended curve.", "HSE06": 0.03, "DD-r²SCAN": 0.0, "HISS": 0.0}, {"member": "(0/-1)", "note": "-1 is never the stable charge. Its own record has further notes."}]}]}